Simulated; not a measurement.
{"formula": "CrF5", "space_group": "P2_12_12_1", "property": "Bader charges", "method": {"name": "r²SCAN+U+rVV10 (U = 1 eV on Cr), with Bader's analysis of the density", "program": "our DFT code", "known_error": "In our tests on over 100 crystals, our DFT code's and VASP's mean charges of an element differed by 0.01 e in the median, and by about 0.3 e at most, in perchlorates, where our DFT code's match a calculation with all the electrons."}, "notes": ["Sites are numbered by element in the order of the structure's list, and are given only where an element's atoms differ by 0.05 e or more.", "A Bader charge is not an oxidation state: in a salt it's usually smaller, and in an alloy it also counts how the atoms share the space.", "Our own script averages the atoms' charges, and gives any maximum of the density on a bond between two like atoms of a non-metal or metalloid to those atoms.", "The remaining notes are on the crystal's structure and ground state.", "In our tests on five chlorides and bromides, the gap in r²SCAN with a U was up to 1.5 eV too narrow. We have tested no fluoride, whose gap may be several eV too narrow.", "r²SCAN+U+rVV10 can choose the wrong magnetic order, or give one to a crystal that really has none."], "values": {"mean_charges_e": {"Cr": 2.48, "F": -0.5}, "charges_of_unlike_sites_e": {"F1": -0.66, "F2": -0.48, "F3": -0.46, "F4": -0.45, "F5": -0.44}, "mean_basin_volumes_Å3": {"Cr": 5.9, "F": 14.1}}, "structure": {"cell": {"a": 5.052, "b": 5.097, "c": 12.605}, "sites": [["Cr", "4a", 0.2071, 0.1402, 0.4021], ["F", "4a", 0.0208, 0.347, 0.5095], ["F", "4a", 0.0725, 0.631, 0.1744], ["F", "4a", 0.1155, 0.0365, 0.8119], ["F", "4a", 0.1235, 0.8845, 0.4817], ["F", "4a", 0.1943, 0.558, 0.862]], "relaxed_in": "r²SCAN+U+rVV10 (U = 1 eV on Cr)", "starting_structure": "a guess, made by putting other elements into another crystal's structure, and relaxing or resizing it with learned potentials"}, "ground_state": {"method": "r²SCAN+U+rVV10", "program": "our DFT code", "energy_above_hull_meV_per_atom": 9, "magnetic_order": "antiferromagnetic"}, "notes_on_the_results": {"notes": ["The basins leave out 6% of the cell, where the density is under 0.001 electrons per bohr³.", "The remaining notes are on the crystal's structure and ground state.", "The crystal lies 9 meV per atom above another structure of this formula, one from the Materials Project in space group Pbcm."]}, "run_times": {"this_property": ["Our DFT code, r²SCAN+U+rVV10 single point with Bader charges (24 atoms, 144 k-points, spin-polarised): 87 s on 16 vCPUs (AMD EPYC)."]}}